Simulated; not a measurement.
{"formula": "GdPdSn", "space_group": "Pnma", "property": "altermagnetism and spin splitting", "method": {"name": "r²SCAN", "program": "dft", "known_error": "Its classing of a given order agreed with a second analysis for all 137 antiferromagnets in our tests, so it is as sure as the calculated order and structure."}, "notes": ["The values leave out spin–orbit coupling.", "The remaining notes are on the crystal's structure and ground state.", "r²SCAN can choose the wrong magnetic order in a metal."], "caution": "Some of these results are doubtful; see the notes after them.", "values": {"is_altermagnet": false, "largest_spin_moment_within_a_sphere_μB": 7.12, "best_other_order_less_best_altermagnet_meV_per_magnetic_atom": -2.5}, "structure": {"cell": {"a": 7.31, "b": 4.646, "c": 7.942}, "sites": [["Gd", "4c", -0.0109, 0.25, 0.2048], ["Pd", "4c", 0.2022, 0.25, 0.5838], ["Sn", "4c", 0.308, 0.25, 0.912]], "relaxed_in": "r²SCAN", "starting_structure": "a measured one from the Crystallography Open Database"}, "ground_state": {"method": "r²SCAN", "program": "dft", "energy_above_hull_meV_per_atom": 0, "magnetic_order": "antiferromagnetic"}, "notes_on_the_results": {"notes": ["In the calculated order, spins are parallel out to 3.72 Å, and opposed in half of the Gd–Gd pairs at 4.00 Å and in all at 4.65 Å. The real crystal's pattern can be another.", "It isn't an altermagnet, since a translation takes one spin's atoms to the other's, which makes the two spins' bands the same at every k-point. Of the orders that were searched, the best altermagnet lies within 4 meV per Gd of it, which is too close to rank.", "The remaining notes are on the crystal's structure and ground state.", "Learned potentials relaxed some other structures of this formula and put them higher, and DFT didn't calculate them, so one may still be lower."]}}